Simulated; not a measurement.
{"formula": "La3AgAl3Sn2", "space_group": "P-62m", "property": "optical response and colour of a metal", "method": {"name": "r²SCAN", "program": "dft", "known_error": "In our tests on 21 metals, its reflectance near 633 nm missed the measured one by 4 percentage points in the median, but by 19 to 28 in copper, TiN and AuAl₂, and in an earlier test by 38 in VN."}, "notes": ["The spectrum is that of independent particles, without local fields or spin–orbit coupling. The free electrons' damping isn't calculated, but taken as 0.1 eV. The transitions between bands are smeared by 0.1 eV, and their lifetimes, which would smooth peaks and dips, are left out.", "A reflectance is a flat surface's at normal incidence, and the colour is that of its mirror reflection in daylight. They and ε are means over polarisations. The film is free-standing and has that mean ε, and the sunlight is AM1.5G. The sphere is far smaller than the wavelength, and a value for a range is a mean over photon energy.", "r²SCAN misplaces the f levels of La, so the transitions from or to them are unreliable.", "The lowest plasmon is taken as the first energy at which ε₁ rises through zero with an ε₂ under 2, or under 5 if that zero is sharp. The strongest peak of energy loss can lie far higher. Over 8 eV ε₁ often grazes zero, so the plasmon can be many eV wide, and another zero could have counted. Its energy hasn't been tested against measurement."], "structure": {"cell": {"a": 7.614, "c": 4.597}, "sites": [["La", "3f", 0.4011, 0, 0], ["Ag", "1a", 0, 0, 0], ["Al", "3g", 0.7802, 0, 0.5], ["Sn", "2d", "1/3", "2/3", 0.5]], "relaxed_in": "r²SCAN", "starting_structure": "a guess, made by putting other elements into a known structure and scaling its cell"}, "values": {"unscreened_plasma_energy_of_free_electrons_eV": 2.81, "least_unscreened_plasma_energy_over_polarisations_eV": 2.38, "polarisation_of_plasmon_and_onset": "across c", "lowest_plasmon_eV": 12.73, "interband_onset_eV": null, "reflectance_percent": {"450 nm": 55, "550 nm": 56, "633 nm": 58, "650 nm": 57}, "permittivity_at_633_nm": {"ε1": 0.02, "ε2": 28}, "interband_ε2": {"0.5 eV": 27, "0.75 eV": 23, "1 eV": 38, "1.25 eV": 37, "1.5 eV": 29, "2 eV": 27, "3 eV": 16, "5 eV": 6.5}, "colour_CIELAB": {"L*": 80, "a*": 1, "b*": 1, "C*": 2}, "sunlight_absorbed_by_an_opaque_piece_percent": 43, "daylight_through_a_10_nm_film_percent": 20, "width_of_hyperbolic_range_eV": 0.0, "absorption_of_a_small_sphere_in_water_um2_per_um3": {"400 to 700 nm": 13, "700 to 1350 nm": 3.9}, "mean_interband_ε2_from_800_to_2500_nm": 31}, "ground_state": {"method": "r²SCAN", "program": "dft", "energy_above_hull_meV_per_atom": 75, "magnetic_order": "none"}, "notes_on_the_results": {"notes": ["The free electrons' plasma energy is 2.81 eV (3.0 across c and 2.4 along c). The plasmon is given for light polarised across c, where the crystal conducts best. That polarisation's ε₁ first rises through zero at 0.57 eV, but with an ε₂ of 32 that is too damped to count as a plasmon. The lowest zero that is sharp, or has little loss, is the plasmon at 12.73 eV.", "Up to 8 eV, the mean ε₂ of the transitions between bands has a local peak of 43 at 1.1 eV. For light polarised across c, the ε₂ of the transitions between bands is already over 1 at 0.3 eV, the lowest energy that is looked at, so no onset is given. A clear window, in which it stays under 1 just above the plasmon, is looked for only where the plasmon lies under 5 eV.", "At 633 nm, by axis, ε is −0.90 + 34i across c and 1.9 + 16i along c. Depending on the polarisation, it reflects 62% across c and 49% along c, a contrast of 14 points by the unrounded values.", "The absorption of a small sphere of it in water has no strong, clear peak between 0.5 and 5 eV, but rises to 85 μm² per μm³ by 5 eV. The sphere's plasmon needs ε₁ near −3.5 and a small ε₂.", "From 1.95 eV to 3.15 eV, ε₁ is negative for one polarisation and positive for another, and that is the widest of several such stretches. But to count as hyperbolic it has to be larger in size than ε₂ in both, and no such range is 0.05 eV wide. Within that stretch it comes nearest at 2.76 eV, where ε is −6.5 + 17i across c and 4.8 + 15i along c."]}, "run_times": {"this_property": ["r²SCAN single point with independent-particle optics (9 atoms, 360 k-points, 146 bands, k·p interpolation between the k-points): 1.7 min on 4 vCPUs (AMD EPYC)."]}}